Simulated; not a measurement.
{"step": "Al(CH3)2ClF* → Al(CH3)ClF* + CH3*", "face": "γ-TiAl(110)", "about": "Part of a network of reactions for the thermal atomic layer deposition of TiAl on itself. The slab was cut from the crystal at rev-vdW-DF2's lattice (a = 2.808, c = 4.064 Å), and is 8.4 Å thick, with its lowest 57% of atoms held and Al outermost. Its indices are those of the usual four-atom cell, whose a is √2 times that one. In rev-vdW-DF2 it had the lowest surface energy, by only 1 to 3%, of 8 endings of 5 low-index faces that aren't polar, each in its smallest cell, at chemical potentials midway between those of the film's equilibria with its two neighbouring solids. In rev-vdW-DF2's tests of this slab with Cl, CO and an adatom, a finer k-mesh than the energies' moved an energy of adsorption by up to 0.02 eV (1.3%), a wider cell (where the site was the same) by 0.02 eV (1.4%), and more held layers by 0.09 eV (6.0%), where the percentages are of those energies' mean size. The film is taken to be this form of the crystal, though it may grow in another, or be amorphous. The clean slab has no moment in rev-vdW-DF2, but r²SCAN+rVV10 has a magnetic state that is 5 meV an atom lower, which isn't used.", "method": "Plane-wave PAW DFT in our DFT code. rev-vdW-DF2 made the structures and vibrations, from starts that learned potentials proposed, and r²SCAN+rVV10, optB88-vdW and RPBE are single points on those structures. optB88-vdW is close kin to rev-vdW-DF2, so their agreement shows little, and RPBE has no dispersion, so it binds large fragments too weakly. A star marks what is adsorbed. Each fragment is alone in its cell on a clean face, where a film that grows is crowded and rough. Energies are electronic, with no zero-point energy unless they say so. The slab is Al48Ti36, with its lowest 48 atoms held, in a cell of 1.37 nm² by 27.5 Å, with a dipole correction. Its k-mesh is 2×2 shifted for structures and 3×3 for energies, which are extrapolated from a Gaussian smearing of 0.2 eV. Each energy had a search for lower electronic states. rev-vdW-DF2's also tested for a magnet, and the other methods have spin only where it found one. Wavenumbers are with the slab held still, so by the reduced mass the stretch of a bond to one of its atoms is too low, by up to about half where that atom is much the lighter. Reactants and products are each at their lowest found, and apart, from runs that aren't among those timed here. Atoms count as bonded within 1.22 times the sum of their covalent radii plus 0.1 Å, and hollows of different stacking aren't told apart.", "search": "The learned potential PET-MAD began 18 scans and 40 guesses with the bonds half made, and refined the lowest, which it also tried at 24 other places. Another learned potential climbed from 32 copies of the lowest tops. DFT tried 2 of the lowest paths, and a lower one may exist. Moves between sites and conformers are taken to be faster than the step. One calculator jumped between all these structures, which is the likely cause of any warning on its trajectory's energy.", "known_errors": ["Against 15 barriers of small molecules on Ru, Rh, Ir and NiAl, derived from measurements (three are those of functionals that match molecular beams, one of them RPBE), the mean absolute error was 0.41 eV (46% of the mean size) in rev-vdW-DF2, 0.50 (55%) in r²SCAN+rVV10, 0.35 (39%) in optB88-vdW and 0.16 (18%) in RPBE. On average rev-vdW-DF2 put the 7 from the gas 0.56 eV (77%) too low, the 5 splittings on the surface 0.29 eV (31%) too low and the 3 recombinations 0.28 eV (22%) too high. In rev-vdW-DF2, 29 differences between them of over 0.2 eV (0.87 on average) were 58% off, and 86% had the right sign. So rev-vdW-DF2 missed our pass mark (0.2 eV and 25%, with differences under 50% off and 85% right in sign). RPBE met it. Trends between faces are barely tested. No measured case had a halogen, a precursor or a large ligand, or was on Mo or a silicide.", "In all 26 whole reactions that were checked against tabulated enthalpies (of metal halides, carbonyls and RuO₄), all four methods put the way from the gaseous precursor to the film too far uphill, by a mean 1.6 to 1.9 eV a molecule (47% to 57% of the mean size). Their spread doesn't show this error, and how it's shared among the steps is unknown.", "A random 162 steps were searched again on PET-MAD alone, about three times as hard and from another seed. In rev-vdW-DF2 its top was over 0.1 eV lower (about 14% of a typical barrier) in 24, and that much higher in 11. Only 10 of the lower ones were converged saddles that lead to the products, and those were at most 0.5 eV lower.", "As a test of the program alone, VASP made r²SCAN+rVV10 single points on the same structures for 1099 steps of smaller fragments without spin. Its barriers differed from our DFT code's by a mean 0.004 eV (0.6% of their mean size), and by at most 0.03."], "outcome": "The top is a saddle that was converged on DFT's forces, with a negative curvature along its mode. DFT relaxations from its two sides gave the structures before and after it. Those could stop at 0.05 eV/Å, so either may be a shelf and no true minimum.", "top_above_the_reactants_eV": {"rev-vdW-DF2": 0.81, "r²SCAN+rVV10": 0.79, "optB88-vdW": 0.87, "RPBE": 1.03, "range": "0.24 eV, 27% of their mean size (0.08 eV without RPBE)"}, "reaction_energy_eV": {"rev-vdW-DF2": 0.0, "r²SCAN+rVV10": -0.02, "optB88-vdW": 0.09, "RPBE": 0.11, "range": "0.13 eV, of values near zero (0.11 eV without RPBE)", "signs": "too near zero to tell"}, "rates": {"about": "By transition-state theory, at kT/h over the highest in free energy of the top and the two sides, with no tunnelling, diffusion or count of equivalent paths. Where two fragments meet, a constant is per site, and is to be multiplied by both coverages. The adsorbate's atoms vibrate harmonically on a rigid slab, with imaginary modes and those under 50 cm⁻¹ raised to that, which understates the entropy of what is loosely bound.", "°C": [200, 300, 400], "forward": {"rev-vdW-DF2_zero_point_change_to_the_top_eV": 0.0, "rev-vdW-DF2_prefactor_over_the_top_at_300_°C_per_s": "4.2e+11", "log10_rate_constant_per_s": {"rev-vdW-DF2": [3.0, 4.5, 5.5], "r²SCAN+rVV10": [3.2, 4.6, 5.7], "optB88-vdW": [2.4, 4.0, 5.1], "RPBE": [0.6, 2.5, 3.9], "range": [2.6, 2.1, 1.8], "range_without_RPBE": [0.8, 0.6, 0.6]}}, "backward": {"rev-vdW-DF2_zero_point_change_to_the_top_eV": 0.03, "rev-vdW-DF2_prefactor_over_the_top_at_300_°C_per_s": "4.3e+11", "log10_rate_constant_per_s": {"rev-vdW-DF2": [2.7, 4.2, 5.3], "r²SCAN+rVV10": [2.6, 4.2, 5.2], "optB88-vdW": [3.1, 4.5, 5.6], "RPBE": [1.6, 3.3, 4.5], "range": [1.5, 1.2, 1.1], "range_without_RPBE": [0.5, 0.3, 0.4]}}}, "in_rev-vdW-DF2": {"apart": {"Al(CH3)2ClF*": "Cl to 1 Al; F to 1 Al", "Al(CH3)ClF*": "Al to 4 Al and 1 Ti; Cl to 1 Al; F to 1 Al", "CH3*": "C to 1 Al"}, "along_the_path": {"before": {"eV_against_the_top_on_the_structures_mesh": -0.53, "parting_Al1–C2_Å": 1.96, "bonded": "Cl to 1 Al; F to 1 Al"}, "top": {"eV_against_the_top_on_the_structures_mesh": 0.0, "parting_Al1–C2_Å": 2.27, "bonded": "Al to 1 Al; C to 1 Al; F to 1 Al"}, "after": {"eV_against_the_top_on_the_structures_mesh": -0.14, "parting_Al1–C2_Å": 3.15, "bonded": "Al to 2 Al; C to 1 Al; F to 1 Al"}}, "at_the_top": {"bonds_to_the_slab_Å": {"Al1–Al(s)": [2.84], "C2–Al(s)": [2.15], "F11–Al(s)": [1.82]}, "own_bonds_Å": {"Al1–C2": 2.27, "Al1–C6": 1.96, "Al1–Cl10": 2.18, "Al1–F11": 1.87}, "bader_charge_e": -1.12, "bader_charges_e": {"Al1": 2.27, "C2": -0.93, "C6": -0.69, "Cl10": -0.83, "F11": -0.98}, "work_function_eV": {"clean": 4.29, "with_it": 4.69}, "largest_move_of_a_slab_atom_Å": 0.26, "wavenumbers_cm-1": "30i 39 53 72 81 111 128 175 178 213 251 273 338 380 395 444 579 629 648 670 712 1186 1200 1369 1393 1405 1411 2901 2927 2952 2995 3019 3020", "structure_Å": "Al1 0.00 0.00 2.45; C2 -2.26 -0.13 2.36; H3 -3.19 0.37 2.03; H4 -2.01 0.44 3.27; H5 -2.52 -1.16 2.65; C6 0.11 -1.52 3.68; H7 -0.09 -2.47 3.15; H8 1.12 -1.60 4.11; H9 -0.61 -1.45 4.51; Cl10 0.07 2.11 3.01; F11 1.79 -0.07 1.90; Al(s) -1.80 -0.09 0.26; Al(s) 2.25 -0.09 0.14"}}, "run_times": ["a search for a fragment's poses with the learned potential PET-MAD (95 atoms): 682 s on 16 vCPUs (AMD EPYC).", "a search for a step's saddles with the learned potential PET-MAD (95 atoms): 1,691 s on 16 vCPUs (AMD EPYC).", "rev-vdW-DF2 search for a saddle and its ends in our DFT code, with the learned potential PET-MAD choosing the steps, 2 runs (95 atoms): 684 to 755 s each on 16 vCPUs (AMD EPYC, Intel Xeon).", "rev-vdW-DF2 relaxation of a slab in our DFT code (84 atoms): 24 s on 16 vCPUs (AMD EPYC).", "rev-vdW-DF2 single point on a slab in our DFT code, with a search for lower electronic states, 3 runs (84 to 95 atoms): 22 to 1,379 s each on 16 vCPUs (AMD EPYC, Intel Xeon).", "r²SCAN+rVV10 single point on a slab in our DFT code, with a search for lower electronic states, 2 runs (84 to 95 atoms): 122 to 167 s each on 16 vCPUs (AMD EPYC).", "optB88-vdW single point on a slab in our DFT code, with a search for lower electronic states, 2 runs (84 to 95 atoms): 37 to 72 s each on 16 vCPUs (AMD EPYC).", "RPBE single point on a slab in our DFT code, with a search for lower electronic states, 2 runs (84 to 95 atoms): 27 to 103 s each on 16 vCPUs (AMD EPYC, Intel Xeon).", "searches for saddles and their ends with a learned potential, and not DFT (95 atoms): 30 s on one shared H100.", "rev-vdW-DF2 force constants of an adsorbate by finite differences in our DFT code, 2 runs (95 atoms): 460 to 647 s each on 16 vCPUs (AMD EPYC)."]}